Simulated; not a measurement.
{"formula": "PbO", "space_group": "Pbcm", "property": "point defect", "of": {"defect": "Sr on Pb's site"}, "method": {"name": "r²SCAN+rVV10 supercell at one k-point, searched from several starting structures in PBEsol, corrected for its size, and set against HSE06's band edges", "program": "VASP 6.6.1, with our DFT code for the band edges and the permittivity, and pydefect 0.10.1 for the correction", "known_error": "This sort of defect wasn't checked systematically, but donors' levels deeper than 0.1 eV were 0.4 eV from measured ones on average, and anion vacancies' 0.6 eV; formation energies were 0.5 eV off for Schottky and Frenkel pairs, nearly all in halides, and a like calculation of neutral oxygen vacancies was 0.8 eV off."}, "notes": ["Charges from +4 to −2 were calculated, in a supercell of 64 atoms whose images lie 11.1 Å apart. There, at one mean-value k-point, away from Γ, VASP relaxed 22 defect structures with PBEsol, and then, with r²SCAN+rVV10, the best at each charge that the defect held. A relaxation stops, often at its first step in the second functional, once it is predicted to gain under 4 meV more in the first or 8 meV in the second, and that gain is counted. One that runs out of steps may have up to 50 meV left. The size correction (after Kumagai and Oba) uses a static permittivity of 9 to over 200 by axis.", "O₂ is taken as no richer than at 1000 K and 1 bar, and all else is at 0 K.", "The remaining notes are on the crystal's structure and ground state.", "The crystal's relaxation began in space group Pca2_1 with 8 atoms in the primitive cell, and ended within 0.03 Å of the higher symmetry of space group Pbcm.", "The gap in r²SCAN+rVV10 is typically 20 to 30% too narrow, by our tests.", "With spin–orbit coupling a gap in r²SCAN+rVV10 is usually too narrow, so it needn't be nearer the real one than the gap without."], "caution": "Some of these results are doubtful; see the notes after them.", "structure": {"cell": {"a": 5.93, "b": 5.508, "c": 4.706}, "sites": [["Pb", "4d", 0.2298, 0.0109, 0.25], ["O", "4d", 0.1329, 0.407, 0.25]], "relaxed_in": "r²SCAN+rVV10", "starting_structure": "a calculated one from the Materials Project"}, "values": {"host_band_gap_eV": 2.96, "stable_charges": [0], "transition_levels": [], "formation_energy_with_fermi_level_at_valence_band_top_eV": {"0": 0.48, "-1": 3.95, "-2": 6.99}, "formation_energy_with_fermi_level_in_mid_gap_eV": 0.48, "growth_for_these_energies": {"favours_the_defect": "most", "chemical_potentials_from_elements_at_0_K_eV": {"Sr": -3.55, "Pb": 0.0}, "in_equilibrium_with": ["solid SrO from the Materials Project"]}}, "ground_state": {"method": "r²SCAN+rVV10", "program": "our DFT code", "energy_above_hull_meV_per_atom": 0, "magnetic_order": "none"}, "notes_on_the_results": {"notes": ["Aligned by the mean electrostatic potential, HSE06's valence-band top lies 0.39 eV below r²SCAN+rVV10's, and its conduction-band bottom 0.15 eV above r²SCAN+rVV10's, whose gap is 2.42 eV with the supercell's settings. These values leave out spin–orbit coupling, which narrows the ground state's gap by 0.12 eV. Unless it is said below, a deep level stays put while those edges move, so its depth changes by that edge's shift.", "At a charge of 0, it has 4 O at 2.38 to 2.49 Å, where Pb had 4 O at 2.23 to 2.46 Å. At a charge of +1 the defect has the localised hole. 26% of its orbital is on one Pb, with 50% in all on three O nearby. The Pb's 4 bonds to O, of 2.25 to 2.50 Å, shorten by between 0.07 and 0.18 Å. The Pb moves 0.18 Å relative to those neighbours.", "At a charge of +2 it or the atoms near it can rearrange, but the best such structure that was found misses being stable by 0.12 eV where it comes nearest: it has 5 O at 2.41 to 2.77 Å, where Pb had 4 O at 2.23 to 2.46 Å, and lies 0.5 Å off the site, and one O atom has moved 1.1 Å off its site, and two O have formed a bond of 1.50 Å.", "The following capture's numbers are only for information, and aren't settled, since the energy of one of its two charges isn't. At a charge of +1 the defect can capture an electron from the conduction-band bottom, which frees 2.55 eV. The atoms then move, by 4.7 amu^½ Å in mass-weighted distance, and give 0.68 eV to phonons, so the emission peaks at 1.87 eV. Of that relaxation, 0.23 eV is the correction for the cell's size, mostly for the ions' polarisation beyond it. The motion and its forces are only those within the cell. By the forces that set off that motion, the phonons' mean energy is 44 meV, and so the Huang–Rhys factor is 16. That makes the band 0.41 eV wide at half its height in the cold, and 0.49 eV at 300 K. The two states' parabolas cross 1.3 eV up, which is the classical barrier to capture without light. Any error in HSE06's gap passes into these energies.", "These further numbers aren't settled. A state at a charge of +3 isn't counted, since this method can't put a further, loosely held hole on the same footing as the trapped first one. If it is counted, then by r²SCAN+rVV10's own states, at +4, +3, +2, 0, −1 and −2, without the trapped one, (+3/0) lies 0.17 eV above the valence-band top.", "A hole traps itself beside it by 0.41 eV, and in the perfect crystal by perhaps 0.27 eV, so the defect hardly binds it, and the energy and levels at a charge of +1 aren't counted.", "These numbers aren't settled, and are only for information. With the Fermi level at the valence-band top, the formation energy came out at 0.20 eV at a charge of +2 and 0.07 eV at +1. A localised carrier's energy is from an orbital of the distorted cell without it, and moves with its band edge from r²SCAN to HSE06. Counted from the valence-band top, the runs put the level (+1/0) at 0.41 eV.", "At a charge of −1, where it isn't stable, the last carriers may be the band's own, which only so small a cell holds near the defect. An electron that might trap itself beside it wasn't sought. Only the nearest neighbours are listed, so longer bonds may be left out. In such a compound of Pb, HSE06's gap may be too wide as well as too narrow, and the levels' depths err with it. The edges' error also passes into the formation energies of charged states, and of those with a shallow or localised carrier."]}, "run_times": {"this_property": ["Our DFT code, r²SCAN single point, 2 runs (8 atoms): 5 s (72 k-points) and 8 s (240 k-points) on 4 vCPUs (AMD EPYC 9R45).", "Our DFT code, r²SCAN single point with band energies, 4 runs (8 atoms): from 6 s (72 k-points, bands at 15 k-points) to 11 s (72 k-points, bands at 91 k-points) on 4 vCPUs, summing to 37 s.", "Our DFT code, r²SCAN single point with band energies (8 atoms, 72 k-points, bands at 49 k-points): 4 s on 16 vCPUs (AMD EPYC).", "Our DFT code, HSE06 single point with band energies (8 atoms, 64 k-points, bands at 5 k-points): 53 s on 16 vCPUs (AMD EPYC).", "Our DFT code, r²SCAN DFPT Γ-point phonons, permittivity and Born charges with their ground state (8 atoms, 96 k-points, further k-points of its own for the field's response): 1.8 min on 4 vCPUs (Intel Xeon Platinum 8375C).", "Our DFT code, r²SCAN DFPT Γ-point phonons with their ground state (8 atoms, 384 k-points): 72 s on 4 vCPUs (AMD EPYC 9R45).", "pydefect, finite-size charge corrections, 29 runs: 2 to 9 s each on 4 vCPUs, summing to 1.8 min.", "Its runs, timed or not, include those on the perfect crystal, and any on an element, but not those behind its hull of competing phases."]}}